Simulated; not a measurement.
{"formula": "RhCu6Zn", "space_group": "P-6m2", "property": "optical response and colour of a metal", "method": {"name": "r²SCAN", "program": "dft", "known_error": "In our tests on 21 metals, its reflectance near 633 nm missed the measured one by 4 percentage points in the median, but by 19 to 28 in copper, TiN and AuAl₂, and in an earlier test by 38 in VN."}, "notes": ["The spectrum is that of independent particles, without local fields or spin–orbit coupling. The free electrons' damping isn't calculated, but taken as 0.1 eV. The transitions between bands are smeared by 0.1 eV, and their lifetimes, which would smooth peaks and dips, are left out.", "A reflectance is a flat surface's at normal incidence, and the colour is that of its mirror reflection in daylight. They and ε are means over polarisations. The film is free-standing and has that mean ε, and the sunlight is AM1.5G. The sphere is far smaller than the wavelength, and a value for a range is a mean over photon energy.", "r²SCAN puts the filled d bands of Cu too high, so any transitions from them begin too low, in a true metal by some tenths of an eV.", "The lowest plasmon is taken as the first energy at which ε₁ rises through zero with an ε₂ under 2, or under 5 if that zero is sharp."], "values": {"unscreened_plasma_energy_of_free_electrons_eV": 4.48, "least_unscreened_plasma_energy_over_polarisations_eV": 3.97, "polarisation_of_plasmon_and_onset": "along c", "lowest_plasmon_eV": null, "interband_onset_eV": null, "reflectance_percent": {"450 nm": 61, "550 nm": 67, "633 nm": 69, "650 nm": 70}, "permittivity_at_633_nm": {"ε1": -14, "ε2": 19}, "interband_ε2": {"0.5 eV": 103, "0.75 eV": 64, "1 eV": 54, "1.25 eV": 41, "1.5 eV": 30, "2 eV": 18, "3 eV": 9.8, "5 eV": 6.3}, "plasmonic_quality_−ε1/ε2_at_633_nm": 0.71, "colour_CIELAB": {"L*": 85, "a*": 0, "b*": 5, "C*": 5}, "sunlight_absorbed_by_an_opaque_piece_percent": 29, "daylight_through_a_10_nm_film_percent": 24, "width_of_hyperbolic_range_eV": 0.0, "absorption_of_a_small_sphere_in_water_um2_per_um3": {"400 to 700 nm": 18, "700 to 1350 nm": 3.3}, "mean_interband_ε2_from_800_to_2500_nm": 54}, "structure": {"cell": {"a": 5.152, "c": 4.191}, "sites": [["Rh", "1a", 0, 0, 0], ["Cu", "3j", 0.502, 0.498, 0], ["Cu", "3k", 0.8319, 0.1681, 0.5], ["Zn", "1d", "1/3", "2/3", 0.5]], "relaxed_in": "r²SCAN", "starting_structure": "a calculated one from the Alexandria database"}, "ground_state": {"method": "r²SCAN", "program": "dft", "energy_above_hull_meV_per_atom": 87, "magnetic_order": "none"}, "notes_on_the_results": {"notes": ["The free electrons' plasma energy is 4.48 eV (4.0 across c and 5.3 along c). The plasmon is given for light polarised along c, where the crystal conducts best. That polarisation's ε₁ first rises through zero at 4.63 eV, but with an ε₂ of 4.9 that is too damped to count as a plasmon. With such a loss a zero counts only if its width is under a fifth of its energy, and this one's width is 1.74 eV. That polarisation has no plasmon up to 24 eV.", "For light polarised along c, the ε₂ of the transitions between bands is already over 1 at 0.3 eV, the lowest energy that is looked at, so no onset is given.", "The absorption of a small sphere of it in water has no strong, clear peak between 0.5 and 5 eV, but rises to 69 μm² per μm³ by 5 eV. The sphere's plasmon needs ε₁ near −3.5 and a small ε₂.", "From 4.64 eV to 5.08 eV, ε₁ is negative for one polarisation and positive for another. But to count as hyperbolic it has to be larger in size than ε₂ in both, and no such range is 0.05 eV wide. Within that stretch it comes nearest at 4.88 eV, where ε is −1.2 + 5.5i across c and 1.2 + 6.0i along c."]}, "run_times": {"this_property": ["r²SCAN single point with independent-particle optics (8 atoms, 891 k-points, 111 bands, k·p interpolation between the k-points): 1.7 min on 4 vCPUs (Intel Xeon)."]}}